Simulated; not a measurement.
{"material": "amorphous Ta₀.₉Nb₀.₁O₂.₅ on 4H-SiC", "family": "amorphous insulators on GaN and silicon carbide", "design": {"channel": "4H-SiC", "host": "Ta", "guest": "Nb", "share": 0.1, "nitrogen": 0}, "what": "one periodic stack of amorphous Ta₀.₉Nb₀.₁O₂.₅ and 4H-SiC(0001), with two interfaces", "formula": "Nb3Ta23C120H24O77Si120", "method": "Quenched from the melt with the learned potential PET-MAD, and partly relaxed in r²SCAN with the channel's inner planes held. The barriers use this stack's line-up, HSE06 edges for the channel, and dielectric-dependent PBE0 edges for the vibrating glass. The channel is two mirrored halves, whose backs are capped with hydrogen and face each other across a gap.", "check_against_measurements": {"summary": "Barriers for holes were compared with 18 photoemission values from three groups, mostly of simple oxides on GaN. A change of insulator within one group's values was 0.63 eV off, against 1.03 eV for predicting no change, but among the metal oxides alone it was hardly better than predicting no change. Barriers for electrons failed the same check (1.6 eV off, no better than no change), and oxynitrides, the interface's own dipole and the other properties are unchecked.", "properties": {"barrier for holes": {"bar": "missed, with an error in a change of 0.63 eV, where 0.5 was allowed and predicting no change gives 1.03", "least_change_taken_as_resolved": "0.65 eV"}}, "failed": {"barrier for electrons": "an error in a change of 1.63 eV, against a bar of 0.50 and 1.60 for predicting no change"}}, "known_limit": "Against 12 measured cases on GaN and SiC, ten of this method's conduction edges were within about 0.8 eV, as often high as low. MgO's was about 3 eV too low, and that of an oxide of Al and Ti 1.5 eV too high. So a change in the barrier for electrons between insulators was no better than predicting none.", "caveats": ["By our own rule, a cell is partly crystallised if its cations' strongest Bragg peak is over half a perfect crystal's. Glassy ones have 0.15 to 0.4 of it, and some lie between.", "The hybrid's gaps of these glasses can miss those of real films by about 2 eV either way. Silica's is 9.9 eV against a measured 8.9 (Afanas'ev and Stesmans, 2000), and MgO's barriers on GaN are 2.3 eV for holes and 0.1 for electrons, against a measured 1.2 and 2.8 (Supardan and colleagues, 2019)."], "quench_ps": 13.8, "partly_crystallised": false, "strongest_bragg_peak_of_the_cations": 0.423, "barriers_ev": {"electrons": 0.086, "holes": 2.227}, "r2scan_gap_at_one_k_point_ev": 2.391, "largest_force_left_ev_angstrom": 0.072, "structure_from_learned_potential": {"lattice_angstrom": [[9.228, 5.328, 0.0], [-9.228, 5.328, 0.0], [0.0, 0.0, 45.788]], "sites_fractional": [["Si", 0.9992, 0.5024, 0.5986], ["Si", 0.1636, 0.831, 0.5976], ["Si", 0.9958, 0.005, 0.5997], ["Si", 0.17, 0.3354, 0.5987], ["Si", 0.3286, 0.6635, 0.5992], ["Si", 0.3273, 0.1612, 0.5983], ["Si", 0.4993, 0.5031, 0.5979], ["Si", 0.6675, 0.8357, 0.599], ["Si", 0.4974, 0.0021, 0.5988], ["Si", 0.6656, 0.3323, 0.5987], ["Si", 0.8281, 0.6667, 0.5988], ["Si", 0.8307, 0.1679, 0.5989], ["C", 0.1651, 0.6664, 0.5842], ["C", 0.3306, 0.9976, 0.584], ["C", 0.1641, 0.1666, 0.5849], ["C", 0.3332, 0.5014, 0.5841], ["C", 0.4977, 0.8334, 0.5865], ["C", 0.4972, 0.3325, 0.586], ["C", 0.6648, 0.6685, 0.5842], ["C", 0.8309, 0.0022, 0.5846], ["C", 0.6648, 0.1665, 0.5846], ["C", 0.8314, 0.5007, 0.5852], ["C", 0.9972, 0.8355, 0.5862], ["C", 0.9999, 0.3343, 0.586], ["Si", 0.1666, 0.6666, 0.5434], ["Si", 0.333, 0.9994, 0.5433], ["Si", 0.1659, 0.1665, 0.5437], ["Si", 0.3333, 0.5004, 0.5434], ["Si", 0.4995, 0.8332, 0.5443], ["Si", 0.4994, 0.3331, 0.544], ["Si", 0.6663, 0.6672, 0.5434], ["Si", 0.8329, 0.0004, 0.5436], ["Si", 0.6663, 0.1664, 0.5436], ["Si", 0.833, 0.5001, 0.5438], ["Si", 0.9994, 0.834, 0.5441], ["Si", 1.0, 0.3334, 0.5441], ["C", 0.1667, 0.5, 0.5299], ["C", 0.3333, 0.8333, 0.5299], ["C", 0.1667, 1.0, 0.5299], ["C", 0.3333, 0.3333, 0.5299], ["C", 0.5, 0.6667, 0.5299], ["C", 0.5, 0.1667, 0.5299], ["C", 0.6667, 0.5, 0.5299], ["C", 0.8333, 0.8333, 0.5299], ["C", 0.6667, 1.0, 0.5299], ["C", 0.8333, 0.3333, 0.5299], ["C", 0.0, 0.6667, 0.5299], ["C", 0.0, 0.1667, 0.5299], ["Si", 0.1667, 0.5, 0.4885], ["Si", 0.3333, 0.8333, 0.4885], ["Si", 0.1667, 1.0, 0.4885], ["Si", 0.3333, 0.3333, 0.4885], ["Si", 0.5, 0.6667, 0.4885], ["Si", 0.5, 0.1667, 0.4885], ["Si", 0.6667, 0.5, 0.4885], ["Si", 0.8333, 0.8333, 0.4885], ["Si", 0.6667, 1.0, 0.4885], ["Si", 0.8333, 0.3333, 0.4885], ["Si", 0.0, 0.6667, 0.4885], ["Si", 0.0, 0.1667, 0.4885], ["C", 0.1667, 0.6667, 0.4747], ["C", 0.3333, 0.0, 0.4747], ["C", 0.1667, 0.1667, 0.4747], ["C", 0.3333, 0.5, 0.4747], ["C", 0.5, 0.8333, 0.4747], ["C", 0.5, 0.3333, 0.4747], ["C", 0.6667, 0.6667, 0.4747], ["C", 0.8333, 0.0, 0.4747], ["C", 0.6667, 0.1667, 0.4747], ["C", 0.8333, 0.5, 0.4747], ["C", 0.0, 0.8333, 0.4747], ["C", 0.0, 0.3333, 0.4747], ["Si", 0.1667, 0.6667, 0.4335], ["Si", 0.3333, 0.0, 0.4335], ["Si", 0.1667, 0.1667, 0.4335], ["Si", 0.3333, 0.5, 0.4335], ["Si", 0.5, 0.8333, 0.4335], ["Si", 0.5, 0.3333, 0.4335], ["Si", 0.6667, 0.6667, 0.4335], ["Si", 0.8333, 0.0, 0.4335], ["Si", 0.6667, 0.1667, 0.4335], ["Si", 0.8333, 0.5, 0.4335], ["Si", 0.0, 0.8333, 0.4335], ["Si", 0.0, 0.3333, 0.4335], ["C", 1.0, 0.5, 0.4199], ["C", 0.1667, 0.8333, 0.4199], ["C", 0.0, 0.0, 0.4199], ["C", 0.1667, 0.3333, 0.4199], ["C", 0.3333, 0.6667, 0.4199], ["C", 0.3333, 0.1667, 0.4199], ["C", 0.5, 0.5, 0.4199], ["C", 0.6667, 0.8333, 0.4199], ["C", 0.5, 1.0, 0.4199], ["C", 0.6667, 0.3333, 0.4199], ["C", 0.8333, 0.6667, 0.4199], ["C", 0.8333, 0.1667, 0.4199], ["Si", 1.0, 0.5, 0.3785], ["Si", 0.1667, 0.8333, 0.3785], ["Si", 0.0, 0.0, 0.3785], ["Si", 0.1667, 0.3333, 0.3785], ["Si", 0.3333, 0.6667, 0.3785], ["Si", 0.3333, 0.1667, 0.3785], ["Si", 0.5, 0.5, 0.3785], ["Si", 0.6667, 0.8333, 0.3785], ["Si", 0.5, 1.0, 0.3785], ["Si", 0.6667, 0.3333, 0.3785], ["Si", 0.8333, 0.6667, 0.3785], ["Si", 0.8333, 0.1667, 0.3785], ["C", 0.1667, 0.6667, 0.3648], ["C", 0.3333, 0.0, 0.3648], ["C", 0.1667, 0.1667, 0.3648], ["C", 0.3333, 0.5, 0.3648], ["C", 0.5, 0.8333, 0.3648], ["C", 0.5, 0.3333, 0.3648], ["C", 0.6667, 0.6667, 0.3648], ["C", 0.8333, 0.0, 0.3648], ["C", 0.6667, 0.1667, 0.3648], ["C", 0.8333, 0.5, 0.3648], ["C", 0.0, 0.8333, 0.3648], ["C", 0.0, 0.3333, 0.3648], ["H", 0.1667, 0.6667, 0.3414], ["H", 0.3333, 0.0, 0.3414], ["H", 0.1667, 0.1667, 0.3414], ["H", 0.3333, 0.5, 0.3414], ["H", 0.5, 0.8333, 0.3414], ["H", 0.5, 0.3333, 0.3414], ["H", 0.6667, 0.6667, 0.3414], ["H", 0.8333, 0.0, 0.3414], ["H", 0.6667, 0.1667, 0.3414], ["H", 0.8333, 0.5, 0.3414], ["H", 0.0, 0.8333, 0.3414], ["H", 0.0, 0.3333, 0.3414], ["Si", 0.9981, 0.5025, 0.0005], ["Si", 0.1726, 0.8382, 0.9977], ["Si", 0.0018, 0.0039, 0.9993], ["Si", 0.1635, 0.3337, 0.9995], ["Si", 0.3309, 0.6692, 0.0014], ["Si", 0.3395, 0.1762, 0.9986], ["Si", 0.5002, 0.5072, 0.0007], ["Si", 0.6698, 0.8374, 0.0009], ["Si", 0.4999, 0.006, 0.9994], ["Si", 0.6668, 0.3424, 0.9995], ["Si", 0.8357, 0.6749, 0.9996], ["Si", 0.8349, 0.1722, 0.9999], ["C", 0.1657, 0.6707, 0.0135], ["C", 0.334, 0.0055, 0.013], ["C", 0.1689, 0.1694, 0.0127], ["C", 0.3304, 0.5013, 0.0138], ["C", 0.5014, 0.8379, 0.0135], ["C", 0.5017, 0.3403, 0.0138], ["C", 0.6687, 0.6711, 0.0145], ["C", 0.8355, 0.0045, 0.0137], ["C", 0.6672, 0.1729, 0.0127], ["C", 0.8329, 0.5061, 0.0135], ["C", 0.0052, 0.8386, 0.0125], ["C", 0.0003, 0.3369, 0.0143], ["Si", 0.1663, 0.6676, 0.0549], ["Si", 0.333, 0.0009, 0.0544], ["Si", 0.1671, 0.1668, 0.0544], ["Si", 0.3323, 0.4997, 0.055], ["Si", 0.5005, 0.8344, 0.0549], ["Si", 0.5003, 0.3344, 0.0549], ["Si", 0.6672, 0.6672, 0.0552], ["Si", 0.8339, 0.0008, 0.0549], ["Si", 0.6667, 0.1678, 0.0545], ["Si", 0.8328, 0.501, 0.0548], ["Si", 0.0015, 0.8344, 0.0543], ["Si", 0.0002, 0.3339, 0.0551], ["C", 0.1667, 0.5, 0.0686], ["C", 0.3333, 0.8333, 0.0686], ["C", 0.1667, 1.0, 0.0686], ["C", 0.3333, 0.3333, 0.0686], ["C", 0.5, 0.6667, 0.0686], ["C", 0.5, 0.1667, 0.0686], ["C", 0.6667, 0.5, 0.0686], ["C", 0.8333, 0.8333, 0.0686], ["C", 0.6667, 1.0, 0.0686], ["C", 0.8333, 0.3333, 0.0686], ["C", 0.0, 0.6667, 0.0686], ["C", 0.0, 0.1667, 0.0686], ["Si", 0.1667, 0.5, 0.11], ["Si", 0.3333, 0.8333, 0.11], ["Si", 0.1667, 1.0, 0.11], ["Si", 0.3333, 0.3333, 0.11], ["Si", 0.5, 0.6667, 0.11], ["Si", 0.5, 0.1667, 0.11], ["Si", 0.6667, 0.5, 0.11], ["Si", 0.8333, 0.8333, 0.11], ["Si", 0.6667, 1.0, 0.11], ["Si", 0.8333, 0.3333, 0.11], ["Si", 0.0, 0.6667, 0.11], ["Si", 0.0, 0.1667, 0.11], ["C", 0.1667, 0.6667, 0.1238], ["C", 0.3333, 0.0, 0.1238], ["C", 0.1667, 0.1667, 0.1238], ["C", 0.3333, 0.5, 0.1238], ["C", 0.5, 0.8333, 0.1238], ["C", 0.5, 0.3333, 0.1238], ["C", 0.6667, 0.6667, 0.1238], ["C", 0.8333, 0.0, 0.1238], ["C", 0.6667, 0.1667, 0.1238], ["C", 0.8333, 0.5, 0.1238], ["C", 0.0, 0.8333, 0.1238], ["C", 0.0, 0.3333, 0.1238], ["Si", 0.1667, 0.6667, 0.165], ["Si", 0.3333, 0.0, 0.165], ["Si", 0.1667, 0.1667, 0.165], ["Si", 0.3333, 0.5, 0.165], ["Si", 0.5, 0.8333, 0.165], ["Si", 0.5, 0.3333, 0.165], ["Si", 0.6667, 0.6667, 0.165], ["Si", 0.8333, 0.0, 0.165], ["Si", 0.6667, 0.1667, 0.165], ["Si", 0.8333, 0.5, 0.165], ["Si", 0.0, 0.8333, 0.165], ["Si", 0.0, 0.3333, 0.165], ["C", 1.0, 0.5, 0.1786], ["C", 0.1667, 0.8333, 0.1786], ["C", 0.0, 0.0, 0.1786], ["C", 0.1667, 0.3333, 0.1786], ["C", 0.3333, 0.6667, 0.1786], ["C", 0.3333, 0.1667, 0.1786], ["C", 0.5, 0.5, 0.1786], ["C", 0.6667, 0.8333, 0.1786], ["C", 0.5, 1.0, 0.1786], ["C", 0.6667, 0.3333, 0.1786], ["C", 0.8333, 0.6667, 0.1786], ["C", 0.8333, 0.1667, 0.1786], ["Si", 1.0, 0.5, 0.22], ["Si", 0.1667, 0.8333, 0.22], ["Si", 0.0, 0.0, 0.22], ["Si", 0.1667, 0.3333, 0.22], ["Si", 0.3333, 0.6667, 0.22], ["Si", 0.3333, 0.1667, 0.22], ["Si", 0.5, 0.5, 0.22], ["Si", 0.6667, 0.8333, 0.22], ["Si", 0.5, 1.0, 0.22], ["Si", 0.6667, 0.3333, 0.22], ["Si", 0.8333, 0.6667, 0.22], ["Si", 0.8333, 0.1667, 0.22], ["C", 0.1667, 0.6667, 0.2337], ["C", 0.3333, 0.0, 0.2337], ["C", 0.1667, 0.1667, 0.2337], ["C", 0.3333, 0.5, 0.2337], ["C", 0.5, 0.8333, 0.2337], ["C", 0.5, 0.3333, 0.2337], ["C", 0.6667, 0.6667, 0.2337], ["C", 0.8333, 0.0, 0.2337], ["C", 0.6667, 0.1667, 0.2337], ["C", 0.8333, 0.5, 0.2337], ["C", 0.0, 0.8333, 0.2337], ["C", 0.0, 0.3333, 0.2337], ["H", 0.1667, 0.6667, 0.2571], ["H", 0.3333, 0.0, 0.2571], ["H", 0.1667, 0.1667, 0.2571], ["H", 0.3333, 0.5, 0.2571], ["H", 0.5, 0.8333, 0.2571], ["H", 0.5, 0.3333, 0.2571], ["H", 0.6667, 0.6667, 0.2571], ["H", 0.8333, 0.0, 0.2571], ["H", 0.6667, 0.1667, 0.2571], ["H", 0.8333, 0.5, 0.2571], ["H", 0.0, 0.8333, 0.2571], ["H", 0.0, 0.3333, 0.2571], ["O", 0.476, 0.7171, 0.8677], ["O", 0.2771, 0.7915, 0.8935], ["Ta", 0.317, 0.1902, 0.7087], ["Ta", 0.1336, 0.6391, 0.6653], ["O", 0.1858, 0.5107, 0.6828], ["Ta", 0.7416, 0.6054, 0.8263], ["O", 0.1428, 0.3117, 0.9641], ["O", 0.4945, 0.8457, 0.9246], ["O", 0.3104, 0.4135, 0.8644], ["O", 0.1534, 0.001, 0.8534], ["O", 0.4172, 0.1911, 0.7416], ["O", 0.6859, 0.0439, 0.6796], ["O", 0.8013, 0.8471, 0.6831], ["O", 0.6701, 0.3208, 0.6342], ["Ta", 0.329, 0.4876, 0.6626], ["O", 0.8446, 0.1799, 0.9646], ["O", 0.6836, 0.8411, 0.6348], ["O", 0.763, 0.339, 0.693], ["O", 0.8883, 0.424, 0.7437], ["O", 0.9372, 0.0653, 0.8589], ["O", 0.6483, 0.4245, 0.806], ["Ta", 0.4861, 0.6773, 0.9418], ["O", 0.8123, 0.5046, 0.8528], ["Ta", 0.0999, 0.2703, 0.864], ["Ta", 0.8407, 0.8361, 0.9353], ["O", 0.1475, 0.8935, 0.79], ["O", 0.9248, 0.6058, 0.8016], ["O", 0.3791, 0.0673, 0.9155], ["Ta", 0.3394, 0.4437, 0.8194], ["O", 0.9612, 0.8492, 0.9034], ["Ta", 0.5036, 0.2613, 0.93], ["O", 0.367, 0.2045, 0.9634], ["O", 0.3561, 0.3547, 0.6863], ["O", 0.6549, 0.6978, 0.916], ["O", 0.8066, 0.664, 0.6341], ["Ta", 0.6763, 0.6738, 0.663], ["Ta", 0.9684, 0.1161, 0.7391], ["O", 0.2002, 0.0152, 0.6881], ["O", 0.6731, 0.8267, 0.9649], ["O", 0.9283, 0.8096, 0.827], ["O", 0.2916, 0.8184, 0.6795], ["O", 0.9578, 0.3232, 0.9164], ["Ta", 0.3494, 0.8945, 0.9325], ["Ta", 0.2616, 0.9958, 0.8213], ["O", 0.7416, 0.6987, 0.7895], ["O", 0.1719, 0.182, 0.7307], ["Ta", 0.8456, 0.0238, 0.6642], ["O", 0.7367, 0.7154, 0.8636], ["Ta", 0.8172, 0.5216, 0.7177], ["O", 0.7027, 0.5566, 0.6898], ["O", 0.653, 0.4518, 0.7443], ["O", 0.8453, 0.0057, 0.9206], ["Ta", 0.8465, 0.4012, 0.9334], ["Ta", 0.5204, 0.5718, 0.8819], ["Ta", 0.9533, 0.494, 0.8316], ["O", 0.312, 0.5999, 0.8216], ["O", 0.9482, 0.9574, 0.7621], ["O", 0.0093, 0.5195, 0.6341], ["Ta", 0.5304, 0.3236, 0.774], ["O", 0.5329, 0.5241, 0.8388], ["O", 0.1958, 0.8413, 0.9616], ["O", 0.8798, 0.5494, 0.9125], ["O", 0.4749, 0.148, 0.6824], ["O", 0.7782, 0.0926, 0.7455], ["O", 0.1696, 0.8228, 0.6339], ["O", 0.0209, 0.3867, 0.859], ["O", 0.1977, 0.3486, 0.6339], ["O", 0.4097, 0.4158, 0.7836], ["Nb", 0.9375, 0.7857, 0.7773], ["O", 0.3094, 0.1277, 0.6332], ["O", 0.382, 0.9219, 0.8358], ["O", 0.6661, 0.3581, 0.9631], ["O", 0.9918, 0.6173, 0.6911], ["O", 0.4963, 0.5283, 0.9656], ["O", 0.9885, 0.0023, 0.963], ["O", 0.4861, 0.0083, 0.964], ["O", 0.381, 0.5517, 0.9119], ["O", 0.82, 0.1633, 0.6351], ["O", 0.3341, 0.6747, 0.9656], ["O", 0.4904, 0.0155, 0.6349], ["Ta", 0.3207, 0.747, 0.8564], ["Ta", 0.3167, 0.9869, 0.6598], ["O", 0.1195, 0.2134, 0.9029], ["O", 0.9803, 0.0225, 0.6351], ["O", 0.9586, 0.1312, 0.6959], ["Ta", 0.9946, 0.1902, 0.9358], ["Nb", 0.8264, 0.2659, 0.7676], ["Nb", 0.6642, 0.199, 0.6663], ["O", 0.8914, 0.3302, 0.8068], ["O", 0.0262, 0.2749, 0.7621], ["O", 0.6332, 0.213, 0.7745], ["O", 0.6617, 0.2531, 0.9154], ["Ta", 0.9407, 0.895, 0.8637], ["O", 0.5089, 0.3976, 0.9036], ["O", 0.9812, 0.4968, 0.9655], ["O", 0.5027, 0.5213, 0.6339], ["O", 0.9216, 0.6983, 0.7416], ["O", 0.3097, 0.6424, 0.6348], ["O", 0.1258, 0.6629, 0.844], ["O", 0.1567, 0.2699, 0.8235], ["O", 0.4981, 0.6469, 0.6789], ["O", 0.3819, 0.1725, 0.8065], ["O", 0.8422, 0.7022, 0.9641]]}, "structure_after_r2scan": {"lattice_angstrom": [[9.228, 5.328, 0.0], [-9.228, 5.328, 0.0], [0.0, 0.0, 45.788]], "sites_fractional": [["Si", 0.9998, 0.4997, 0.5985], ["Si", 0.1637, 0.8279, 0.5973], ["Si", 0.9966, 0.0024, 0.5994], ["Si", 0.1708, 0.3326, 0.5985], ["Si", 0.3294, 0.6606, 0.5991], ["Si", 0.3272, 0.1581, 0.5983], ["Si", 0.5, 0.4998, 0.5977], ["Si", 0.668, 0.8321, 0.5992], ["Si", 0.4978, 0.9991, 0.5984], ["Si", 0.666, 0.3294, 0.5985], ["Si", 0.8286, 0.6632, 0.5986], ["Si", 0.8309, 0.1649, 0.5987], ["C", 0.1658, 0.6639, 0.5842], ["C", 0.3309, 0.995, 0.584], ["C", 0.1646, 0.1643, 0.5848], ["C", 0.334, 0.4991, 0.5841], ["C", 0.4984, 0.8307, 0.5867], ["C", 0.4974, 0.3296, 0.5861], ["C", 0.6653, 0.6658, 0.5842], ["C", 0.8309, 0.9993, 0.5846], ["C", 0.6652, 0.1639, 0.5845], ["C", 0.8319, 0.498, 0.5852], ["C", 0.9975, 0.8329, 0.5863], ["C", 0.0003, 0.3317, 0.5861], ["Si", 0.1668, 0.6661, 0.5433], ["Si", 0.333, 0.9989, 0.5432], ["Si", 0.166, 0.1661, 0.5437], ["Si", 0.3335, 0.5, 0.5434], ["Si", 0.4997, 0.8327, 0.5442], ["Si", 0.4994, 0.3325, 0.544], ["Si", 0.6663, 0.6667, 0.5434], ["Si", 0.8327, 0.9999, 0.5436], ["Si", 0.6664, 0.1659, 0.5435], ["Si", 0.833, 0.4996, 0.5438], ["Si", 0.9994, 0.8335, 0.5441], ["Si", 0.0001, 0.3328, 0.544], ["C", 0.1667, 0.5, 0.5299], ["C", 0.3333, 0.8333, 0.5299], ["C", 0.1667, 1.0, 0.5299], ["C", 0.3333, 0.3333, 0.5299], ["C", 0.5, 0.6667, 0.5299], ["C", 0.5, 0.1667, 0.5299], ["C", 0.6667, 0.5, 0.5299], ["C", 0.8333, 0.8333, 0.5299], ["C", 0.6667, 1.0, 0.5299], ["C", 0.8333, 0.3333, 0.5299], ["C", 0.0, 0.6667, 0.5299], ["C", 0.0, 0.1667, 0.5299], ["Si", 0.1667, 0.5, 0.4885], ["Si", 0.3333, 0.8333, 0.4885], ["Si", 0.1667, 1.0, 0.4885], ["Si", 0.3333, 0.3333, 0.4885], ["Si", 0.5, 0.6667, 0.4885], ["Si", 0.5, 0.1667, 0.4885], ["Si", 0.6667, 0.5, 0.4885], ["Si", 0.8333, 0.8333, 0.4885], ["Si", 0.6667, 1.0, 0.4885], ["Si", 0.8333, 0.3333, 0.4885], ["Si", 0.0, 0.6667, 0.4885], ["Si", 0.0, 0.1667, 0.4885], ["C", 0.1667, 0.6667, 0.4747], ["C", 0.3333, 0.0, 0.4747], ["C", 0.1667, 0.1667, 0.4747], ["C", 0.3333, 0.5, 0.4747], ["C", 0.5, 0.8333, 0.4747], ["C", 0.5, 0.3333, 0.4747], ["C", 0.6667, 0.6667, 0.4747], ["C", 0.8333, 0.0, 0.4747], ["C", 0.6667, 0.1667, 0.4747], ["C", 0.8333, 0.5, 0.4747], ["C", 0.0, 0.8333, 0.4747], ["C", 0.0, 0.3333, 0.4747], ["Si", 0.1667, 0.6667, 0.4335], ["Si", 0.3333, 0.0, 0.4335], ["Si", 0.1667, 0.1667, 0.4335], ["Si", 0.3333, 0.5, 0.4335], ["Si", 0.5, 0.8333, 0.4335], ["Si", 0.5, 0.3333, 0.4335], ["Si", 0.6667, 0.6667, 0.4335], ["Si", 0.8333, 0.0, 0.4335], ["Si", 0.6667, 0.1667, 0.4335], ["Si", 0.8333, 0.5, 0.4335], ["Si", 0.0, 0.8333, 0.4335], ["Si", 0.0, 0.3333, 0.4335], ["C", 1.0, 0.5, 0.4199], ["C", 0.1667, 0.8333, 0.4199], ["C", 0.0, 0.0, 0.4199], ["C", 0.1667, 0.3333, 0.4199], ["C", 0.3333, 0.6667, 0.4199], ["C", 0.3333, 0.1667, 0.4199], ["C", 0.5, 0.5, 0.4199], ["C", 0.6667, 0.8333, 0.4199], ["C", 0.5, 1.0, 0.4199], ["C", 0.6667, 0.3333, 0.4199], ["C", 0.8333, 0.6667, 0.4199], ["C", 0.8333, 0.1667, 0.4199], ["Si", 1.0, 0.5, 0.3785], ["Si", 0.1667, 0.8333, 0.3785], ["Si", 0.0, 0.0, 0.3785], ["Si", 0.1667, 0.3333, 0.3785], ["Si", 0.3333, 0.6667, 0.3785], ["Si", 0.3333, 0.1667, 0.3785], ["Si", 0.5, 0.5, 0.3785], ["Si", 0.6667, 0.8333, 0.3785], ["Si", 0.5, 1.0, 0.3785], ["Si", 0.6667, 0.3333, 0.3785], ["Si", 0.8333, 0.6667, 0.3785], ["Si", 0.8333, 0.1667, 0.3785], ["C", 0.1667, 0.6667, 0.3648], ["C", 0.3333, 0.0, 0.3648], ["C", 0.1667, 0.1667, 0.3648], ["C", 0.3333, 0.5, 0.3648], ["C", 0.5, 0.8333, 0.3648], ["C", 0.5, 0.3333, 0.3648], ["C", 0.6667, 0.6667, 0.3648], ["C", 0.8333, 0.0, 0.3648], ["C", 0.6667, 0.1667, 0.3648], ["C", 0.8333, 0.5, 0.3648], ["C", 0.0, 0.8333, 0.3648], ["C", 0.0, 0.3333, 0.3648], ["H", 0.1667, 0.6667, 0.3414], ["H", 0.3333, 0.0, 0.3414], ["H", 0.1667, 0.1667, 0.3414], ["H", 0.3333, 0.5, 0.3414], ["H", 0.5, 0.8333, 0.3414], ["H", 0.5, 0.3333, 0.3414], ["H", 0.6667, 0.6667, 0.3414], ["H", 0.8333, 0.0, 0.3414], ["H", 0.6667, 0.1667, 0.3414], ["H", 0.8333, 0.5, 0.3414], ["H", 0.0, 0.8333, 0.3414], ["H", 0.0, 0.3333, 0.3414], ["Si", 0.9981, 0.4997, 0.0005], ["Si", 0.1724, 0.8349, 0.9982], ["Si", 0.002, 0.001, 0.9998], ["Si", 0.1639, 0.331, 0.9998], ["Si", 0.3313, 0.6667, 0.0011], ["Si", 0.3393, 0.1723, 0.999], ["Si", 0.5004, 0.5041, 0.0012], ["Si", 0.6698, 0.834, 0.0009], ["Si", 0.5001, 0.003, 0.9995], ["Si", 0.667, 0.3388, 0.9999], ["Si", 0.8358, 0.6715, 0.0002], ["Si", 0.8352, 0.1695, 0.9999], ["C", 0.166, 0.6676, 0.0134], ["C", 0.3344, 0.0027, 0.0131], ["C", 0.1692, 0.167, 0.0129], ["C", 0.3306, 0.4993, 0.0137], ["C", 0.5015, 0.8354, 0.0132], ["C", 0.5018, 0.3375, 0.0139], ["C", 0.6688, 0.6685, 0.0147], ["C", 0.8352, 0.0019, 0.0136], ["C", 0.6674, 0.1698, 0.0127], ["C", 0.8332, 0.5033, 0.0136], ["C", 0.0054, 0.836, 0.0127], ["C", 0.0006, 0.3346, 0.0142], ["Si", 0.1663, 0.6668, 0.0548], ["Si", 0.3329, 0.0003, 0.0545], ["Si", 0.1672, 0.1663, 0.0545], ["Si", 0.3321, 0.4994, 0.055], ["Si", 0.5004, 0.8339, 0.0548], ["Si", 0.5004, 0.334, 0.055], ["Si", 0.6672, 0.6667, 0.0553], ["Si", 0.8337, 0.0003, 0.0549], ["Si", 0.6666, 0.1672, 0.0545], ["Si", 0.8328, 0.5005, 0.0549], ["Si", 0.0016, 0.834, 0.0545], ["Si", 0.0002, 0.3335, 0.055], ["C", 0.1667, 0.5, 0.0686], ["C", 0.3333, 0.8333, 0.0686], ["C", 0.1667, 1.0, 0.0686], ["C", 0.3333, 0.3333, 0.0686], ["C", 0.5, 0.6667, 0.0686], ["C", 0.5, 0.1667, 0.0686], ["C", 0.6667, 0.5, 0.0686], ["C", 0.8333, 0.8333, 0.0686], ["C", 0.6667, 1.0, 0.0686], ["C", 0.8333, 0.3333, 0.0686], ["C", 0.0, 0.6667, 0.0686], ["C", 0.0, 0.1667, 0.0686], ["Si", 0.1667, 0.5, 0.11], ["Si", 0.3333, 0.8333, 0.11], ["Si", 0.1667, 1.0, 0.11], ["Si", 0.3333, 0.3333, 0.11], ["Si", 0.5, 0.6667, 0.11], ["Si", 0.5, 0.1667, 0.11], ["Si", 0.6667, 0.5, 0.11], ["Si", 0.8333, 0.8333, 0.11], ["Si", 0.6667, 1.0, 0.11], ["Si", 0.8333, 0.3333, 0.11], ["Si", 0.0, 0.6667, 0.11], ["Si", 0.0, 0.1667, 0.11], ["C", 0.1667, 0.6667, 0.1238], ["C", 0.3333, 0.0, 0.1238], ["C", 0.1667, 0.1667, 0.1238], ["C", 0.3333, 0.5, 0.1238], ["C", 0.5, 0.8333, 0.1238], ["C", 0.5, 0.3333, 0.1238], ["C", 0.6667, 0.6667, 0.1238], ["C", 0.8333, 0.0, 0.1238], ["C", 0.6667, 0.1667, 0.1238], ["C", 0.8333, 0.5, 0.1238], ["C", 0.0, 0.8333, 0.1238], ["C", 0.0, 0.3333, 0.1238], ["Si", 0.1667, 0.6667, 0.165], ["Si", 0.3333, 0.0, 0.165], ["Si", 0.1667, 0.1667, 0.165], ["Si", 0.3333, 0.5, 0.165], ["Si", 0.5, 0.8333, 0.165], ["Si", 0.5, 0.3333, 0.165], ["Si", 0.6667, 0.6667, 0.165], ["Si", 0.8333, 0.0, 0.165], ["Si", 0.6667, 0.1667, 0.165], ["Si", 0.8333, 0.5, 0.165], ["Si", 0.0, 0.8333, 0.165], ["Si", 0.0, 0.3333, 0.165], ["C", 1.0, 0.5, 0.1786], ["C", 0.1667, 0.8333, 0.1786], ["C", 0.0, 0.0, 0.1786], ["C", 0.1667, 0.3333, 0.1786], ["C", 0.3333, 0.6667, 0.1786], ["C", 0.3333, 0.1667, 0.1786], ["C", 0.5, 0.5, 0.1786], ["C", 0.6667, 0.8333, 0.1786], ["C", 0.5, 1.0, 0.1786], ["C", 0.6667, 0.3333, 0.1786], ["C", 0.8333, 0.6667, 0.1786], ["C", 0.8333, 0.1667, 0.1786], ["Si", 1.0, 0.5, 0.22], ["Si", 0.1667, 0.8333, 0.22], ["Si", 0.0, 0.0, 0.22], ["Si", 0.1667, 0.3333, 0.22], ["Si", 0.3333, 0.6667, 0.22], ["Si", 0.3333, 0.1667, 0.22], ["Si", 0.5, 0.5, 0.22], ["Si", 0.6667, 0.8333, 0.22], ["Si", 0.5, 1.0, 0.22], ["Si", 0.6667, 0.3333, 0.22], ["Si", 0.8333, 0.6667, 0.22], ["Si", 0.8333, 0.1667, 0.22], ["C", 0.1667, 0.6667, 0.2337], ["C", 0.3333, 0.0, 0.2337], ["C", 0.1667, 0.1667, 0.2337], ["C", 0.3333, 0.5, 0.2337], ["C", 0.5, 0.8333, 0.2337], ["C", 0.5, 0.3333, 0.2337], ["C", 0.6667, 0.6667, 0.2337], ["C", 0.8333, 0.0, 0.2337], ["C", 0.6667, 0.1667, 0.2337], ["C", 0.8333, 0.5, 0.2337], ["C", 0.0, 0.8333, 0.2337], ["C", 0.0, 0.3333, 0.2337], ["H", 0.1667, 0.6667, 0.2571], ["H", 0.3333, 0.0, 0.2571], ["H", 0.1667, 0.1667, 0.2571], ["H", 0.3333, 0.5, 0.2571], ["H", 0.5, 0.8333, 0.2571], ["H", 0.5, 0.3333, 0.2571], ["H", 0.6667, 0.6667, 0.2571], ["H", 0.8333, 0.0, 0.2571], ["H", 0.6667, 0.1667, 0.2571], ["H", 0.8333, 0.5, 0.2571], ["H", 0.0, 0.8333, 0.2571], ["H", 0.0, 0.3333, 0.2571], ["O", 0.4848, 0.696, 0.8669], ["O", 0.2805, 0.771, 0.8939], ["Ta", 0.3218, 0.1813, 0.7086], ["Ta", 0.1396, 0.6323, 0.6647], ["O", 0.1901, 0.5036, 0.6827], ["Ta", 0.7505, 0.5784, 0.8273], ["O", 0.1448, 0.3086, 0.9642], ["O", 0.5005, 0.8393, 0.9243], ["O", 0.3205, 0.3907, 0.8651], ["O", 0.1633, 0.9748, 0.8544], ["O", 0.4168, 0.1732, 0.7417], ["O", 0.6846, 0.0315, 0.6789], ["O", 0.8053, 0.8362, 0.6829], ["O", 0.6699, 0.3149, 0.634], ["Ta", 0.3325, 0.4793, 0.6626], ["O", 0.8454, 0.1764, 0.9644], ["O", 0.6859, 0.8341, 0.6351], ["O", 0.7685, 0.3267, 0.6913], ["O", 0.8892, 0.3935, 0.7423], ["O", 0.9465, 0.0391, 0.8588], ["O", 0.657, 0.4013, 0.8061], ["Ta", 0.489, 0.6687, 0.9414], ["O", 0.8214, 0.4759, 0.8526], ["Ta", 0.1104, 0.2457, 0.8643], ["Ta", 0.8434, 0.83, 0.936], ["O", 0.1551, 0.8678, 0.7911], ["O", 0.9378, 0.5802, 0.8014], ["O", 0.3764, 0.0489, 0.9153], ["Ta", 0.3497, 0.4205, 0.8199], ["O", 0.9661, 0.8366, 0.9051], ["Ta", 0.5037, 0.2409, 0.9309], ["O", 0.3665, 0.1941, 0.9636], ["O", 0.3572, 0.3448, 0.686], ["O", 0.6593, 0.6894, 0.9162], ["O", 0.8085, 0.6565, 0.634], ["Ta", 0.6797, 0.6622, 0.6634], ["Ta", 0.9704, 0.0886, 0.7391], ["O", 0.2018, 0.0078, 0.6882], ["O", 0.6737, 0.8201, 0.9648], ["O", 0.9356, 0.7812, 0.8279], ["O", 0.294, 0.813, 0.6791], ["O", 0.9639, 0.3182, 0.9166], ["Ta", 0.3498, 0.8789, 0.9335], ["Ta", 0.2723, 0.9719, 0.8218], ["O", 0.7531, 0.6735, 0.7901], ["O", 0.1765, 0.1734, 0.7306], ["Ta", 0.8442, 0.0114, 0.6639], ["O", 0.7464, 0.6878, 0.8648], ["Ta", 0.8228, 0.5004, 0.7169], ["O", 0.7103, 0.5484, 0.6906], ["O", 0.6597, 0.4289, 0.7441], ["O", 0.8476, 0.9986, 0.9209], ["Ta", 0.8462, 0.3895, 0.9338], ["Ta", 0.5303, 0.5538, 0.8827], ["Ta", 0.9616, 0.4661, 0.831], ["O", 0.3176, 0.5727, 0.8214], ["O", 0.9557, 0.9295, 0.7614], ["O", 0.0105, 0.5139, 0.634], ["Ta", 0.5377, 0.3004, 0.7738], ["O", 0.5431, 0.5014, 0.8396], ["O", 0.196, 0.8355, 0.962], ["O", 0.8692, 0.5327, 0.9124], ["O", 0.4773, 0.14, 0.682], ["O", 0.7802, 0.0644, 0.7456], ["O", 0.1698, 0.8172, 0.6337], ["O", 0.0293, 0.3588, 0.8586], ["O", 0.2, 0.3435, 0.6338], ["O", 0.4195, 0.393, 0.784], ["Nb", 0.9471, 0.7599, 0.7777], ["O", 0.308, 0.1219, 0.6331], ["O", 0.3914, 0.897, 0.836], ["O", 0.6661, 0.3486, 0.9634], ["O", 0.996, 0.6039, 0.6909], ["O", 0.496, 0.5227, 0.966], ["O", 0.9903, 0.9979, 0.9634], ["O", 0.4875, 0.0036, 0.9638], ["O", 0.3875, 0.5393, 0.9118], ["O", 0.818, 0.1571, 0.6351], ["O", 0.3369, 0.6732, 0.9648], ["O", 0.4918, 0.0113, 0.6347], ["Ta", 0.3268, 0.7245, 0.8575], ["Ta", 0.3161, 0.9805, 0.6593], ["O", 0.1231, 0.1981, 0.9042], ["O", 0.9825, 0.0189, 0.6349], ["O", 0.9574, 0.1123, 0.6962], ["Ta", 0.9971, 0.1839, 0.9364], ["Nb", 0.8303, 0.2388, 0.7671], ["Nb", 0.6648, 0.1868, 0.6645], ["O", 0.8931, 0.3002, 0.8067], ["O", 0.0255, 0.2439, 0.7632], ["O", 0.6368, 0.1879, 0.7738], ["O", 0.6624, 0.2317, 0.9171], ["Ta", 0.9537, 0.8725, 0.8644], ["O", 0.517, 0.3828, 0.9046], ["O", 0.9812, 0.4926, 0.9654], ["O", 0.5048, 0.5154, 0.6339], ["O", 0.9327, 0.6704, 0.7426], ["O", 0.3113, 0.6374, 0.6349], ["O", 0.1336, 0.6355, 0.8444], ["O", 0.171, 0.2415, 0.8242], ["O", 0.502, 0.6375, 0.6792], ["O", 0.3928, 0.1469, 0.8066], ["O", 0.843, 0.696, 0.9646]]}, "definitions": "The barrier for holes is the channel's valence edge less the insulator's, and that for electrons is the insulator's conduction edge less the channel's. By our own rule, the glass's valence edge passes over one filled level for every 20 anions, which in oxides usually puts it 0.2 to 0.7 eV under the highest, and with nitrogen can put it further. Its conduction edge passes over up to as many empty levels that are spread over fewer than ten atoms.", "run_times": ["r²SCAN and HSE06 on the channel's crystal (8 atoms): 8 s on 16 vCPUs (Intel Xeon).", "melt, quench and vibrations of the glass with PET-MAD, 6 runs (98 atoms): 965 to 2,458 s each on 4 vCPUs (AMD EPYC, Intel Xeon).", "r²SCAN relaxation of the glass in the DFT code, 6 runs (98 atoms): 195 to 579 s each on 16 vCPUs (AMD EPYC, Intel Xeon).", "levels of the glass in the DFT code, once with HSE06 and twice with dielectric-dependent PBE0, 6 runs (98 atoms): 255 to 442 s each on 16 vCPUs (AMD EPYC, Intel Xeon).", "melt and quench of the insulator on the channel with PET-MAD, 10 runs (271 atoms): 1,067 to 1,837 s each on 16 vCPUs (AMD EPYC).", "r²SCAN relaxation of the stack in the DFT code, 10 runs (367 atoms): 214 to 803 s each on 16 vCPUs (AMD EPYC, Intel Xeon)."]}